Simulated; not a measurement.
{"material": "amorphous SiO₂/largely crystalline HfO₂ with an oxide layer of 75% Dy and 25% Zr", "family": "dipole layers between amorphous silica and largely crystalline hafnia", "design": {"dopant": "Dy", "codopant": "Zr", "share": 25}, "added_cations_1e14_per_cm2": {"Dy": 5.44, "Zr": 1.81}, "method": "Learned potentials made this structure. NEP89 quenched the two films, and PET-MAD relaxed them, and then, with every mass set to 25 u, melted the middle of the stack at 5000 K, held it at 3200 K for 4.5 ps, cooled it to 1400 K in 9 ps and then to 100 K, and relaxed it. r²SCAN in our DFT code at 500 eV (PAW, Γ point, dipole correction) then relaxed it for up to 12 steps, towards 0.12 eV/Å. Atoms tagged 0 stayed where the potentials put them, and those tagged 2 moved as one body. The undoped stacks' and crystalline oxides' values were calculated beforehand in our DFT code, with the same PAW files. A threshold shift is the vacuum step of a blank, which is the same stack with a layer of HfO₂, less this stack's. The learned potential is poor for open 4f shells, so it melted Y in place of Dy, and only the DFT relaxation tells the two apart. There Dy is trivalent, with its 4f electrons held in the core, so their levels are left out of the gap.", "check_against_measurements": "This method missed its check: for six elements, differences between mean shifts were 0.32 V off, where 0.25 was allowed and predicting no change gives 0.44. That supports a large change's direction, and not its size. The other quantities are unchecked. Measured with Dy alone, in other stacks: about −0.25 V from a 1 nm cap, of which an unknown share reached the interface (Van Elshocht et al., Journal of Vacuum Science and Technology B 27, 209, 2009). No measured shift was compared for Zr.", "limits": "There is no silicon channel, gate metal or fixed charge, and the layer was put at the interface by hand. The potentials have no explicit long-range electrostatics. PET-MAD's energies favour large dipoles more than r²SCAN's do, so it probably exaggerates differences between layers. The slab's free faces can set its gap. The melt's height is fixed by an assumed volume for each oxide, which the added thickness mostly repeats.", "note": "This is one small glass. Its step scatters from glass to glass by 0.6 to 1.2 V, depending on the layer, so only the mean of many is a prediction. A state's shares are as our DFT code divides it among the atoms, and another division would give other shares.", "caution": "Some of these results are doubtful; see the notes after them.", "zero_of_the_shifts": "The blank only adds HfO₂ to HfO₂, which should shift nothing, yet its vacuum step lies 0.26 ± 0.05 V from that of the stack with no layer, for an unknown cause. So the zero of these shifts is unsure by about that much, and those from the blank were mostly more negative than the measured ones.", "threshold_shift_of_all_cells_V": {"mean": -0.361, "standard_error": 0.074, "cells": 127, "mean_from_the_stack_with_no_layer": -0.1}, "r2SCAN": {"vacuum_step_hafnia_less_silica_eV": -1.263, "slab_gap_eV": 4.22, "highest_filled_state_shares": {"O": 0.95, "Si": 0.03, "Hf": 0.0, "Dy": 0.02, "Zr": 0.0}, "lowest_empty_state_shares": {"O": 0.4, "Si": 0.0, "Hf": 0.59, "Dy": 0.01, "Zr": 0.0}, "threshold_shift_V": -0.559, "largest_force_left_eV_per_angstrom": 0.093, "dopants": {"Dy": {"effective_coordination_number": 5.93, "oxygen_bond_angstrom": 2.299, "share_of_its_oxygens_on_Si": 0.63, "share_of_its_oxygens_on_Hf": 0.53}, "Zr": {"effective_coordination_number": 5.21, "oxygen_bond_angstrom": 2.059, "share_of_its_oxygens_on_Si": 0.73, "share_of_its_oxygens_on_Hf": 0.27}}, "Si_O_Si_bridges": 35, "oxygens_on_one_Si": 26, "O_O_bonds": 0}, "structure_from_the_learned_potentials": {"cell_angstrom": [10.5, 10.5, 29.0], "elements": "O O Si O O O O O O Si Si Si Si O O Si O Si O O O Si Si O O Si O O Si O O O O Si O Si Si O O Si O O O O O O O O Si O O O Si O O O O Si Si Si Si O Si Si O O O O O Si O O Hf O O Hf O Hf Hf O O O Hf Hf O O Hf O Hf O Hf O O O Hf O Hf O O O O O Hf O O O O O O O O O O O O O O O O Hf O O Hf Hf O O O Hf O O Hf Hf O O O Hf O O Hf Hf O Hf Hf Hf Dy O O O Dy O Zr Zr O O O O Dy Dy Dy O O O O Dy O", "tags": "110010010100100011101110111010101001111001101001011001010110000100111010212121212121211122222212111112212222111211112111111211222211222212212122111111111111111111111", "positions_angstrom": [[4.83, 2.096, 14.699], [4.342, 8.387, 9.82], [0.344, 5.976, 6.087], [9.718, 9.804, 5.276], [4.491, 2.311, 10.208], [4.152, 6.838, 7.774], [7.251, 0.693, 5.16], [0.105, 5.442, 10.596], [0.529, 8.757, 7.395], [9.492, 8.337, 11.126], [0.458, 9.596, 8.767], [3.5, 6.407, 6.347], [4.553, 4.88, 11.705], [6.832, 5.11, 6.637], [0.654, 3.058, 7.819], [5.507, 4.121, 6.506], [6.899, 10.336, 9.653], [9.215, 5.062, 14.868], [8.144, 5.515, 9.079], [6.113, 8.684, 7.78], [1.836, 2.478, 9.868], [5.592, 3.299, 9.527], [9.008, 5.537, 10.482], [4.323, 5.068, 5.89], [0.333, 8.07, 12.029], [3.034, 2.564, 10.913], [3.069, 4.17, 11.395], [5.189, 3.599, 8.014], [0.522, 2.099, 9.078], [5.562, 2.706, 5.634], [8.543, 6.395, 18.189], [8.28, 10.356, 7.363], [5.639, 0.722, 12.819], [6.818, 10.139, 8.047], [4.544, 0.043, 5.244], [4.669, 0.587, 14.139], [5.934, 8.577, 18.396], [5.913, 8.537, 11.865], [9.652, 9.024, 9.657], [5.759, 1.071, 5.797], [3.595, 9.379, 7.394], [4.096, 6.441, 11.72], [7.089, 2.705, 9.605], [9.48, 6.137, 7.017], [1.902, 2.764, 18.746], [8.721, 3.647, 7.368], [3.735, 7.748, 5.385], [1.61, 9.487, 9.908], [0.486, 8.895, 5.76], [9.692, 2.24, 10.009], [8.487, 3.667, 14.632], [1.92, 6.02, 6.565], [4.563, 8.34, 8.198], [7.849, 1.754, 11.917], [1.916, 9.595, 5.316], [5.526, 4.656, 10.436], [0.292, 7.362, 5.191], [4.461, 8.031, 11.411], [8.298, 2.72, 10.696], [8.717, 0.44, 5.892], [3.476, 9.358, 5.766], [0.119, 4.393, 5.609], [10.071, 3.192, 6.603], [1.768, 1.909, 17.363], [9.642, 1.796, 5.89], [0.574, 0.648, 8.391], [3.334, 8.682, 12.396], [2.704, 1.521, 12.035], [2.938, 7.98, 16.516], [8.234, 5.179, 7.504], [8.583, 6.986, 11.118], [5.866, 0.78, 7.393], [6.694, 5.925, 22.313], [3.203, 5.356, 16.497], [4.945, 7.038, 22.022], [7.01, 10.232, 16.174], [6.692, 4.552, 23.785], [4.995, 4.556, 19.663], [1.446, 3.261, 23.413], [10.234, 4.668, 16.099], [3.196, 4.552, 23.784], [10.231, 5.906, 20.154], [8.445, 8.511, 23.409], [4.986, 0.836, 19.475], [1.447, 9.766, 21.826], [8.172, 6.249, 15.275], [8.467, 4.9, 19.55], [10.272, 0.478, 20.225], [3.193, 5.925, 22.311], [3.194, 9.802, 23.785], [10.195, 0.678, 22.309], [10.194, 4.554, 23.786], [3.195, 2.111, 23.84], [6.695, 7.361, 23.838], [3.266, 6.829, 18.137], [1.446, 4.516, 21.829], [2.755, 8.749, 14.727], [8.404, 0.512, 17.725], [3.165, 5.407, 19.979], [3.138, 0.125, 14.089], [6.659, 5.479, 20.262], [8.443, 4.516, 21.83], [8.445, 3.261, 23.413], [9.855, 3.533, 19.088], [10.195, 2.113, 23.837], [3.194, 7.36, 23.836], [4.945, 1.79, 22.023], [10.195, 7.364, 23.837], [1.767, 8.001, 19.153], [4.523, 8.169, 19.017], [7.362, 1.519, 15.515], [8.443, 9.766, 21.825], [0.156, 7.476, 16.338], [10.046, 9.113, 18.609], [5.671, 10.21, 17.933], [3.162, 0.425, 20.189], [8.444, 7.04, 22.022], [4.933, 2.696, 19.049], [7.436, 4.149, 17.906], [8.46, 10.193, 19.591], [7.208, 8.646, 19.386], [6.817, 0.792, 20.218], [1.453, 9.91, 19.647], [6.694, 0.675, 22.312], [1.332, 5.686, 18.046], [5.763, 4.616, 15.627], [10.194, 9.804, 23.779], [1.446, 8.511, 23.409], [4.944, 9.763, 21.828], [1.446, 1.792, 22.022], [10.392, 7.153, 18.304], [1.167, 4.345, 19.607], [4.946, 4.514, 21.827], [6.695, 2.111, 23.839], [6.695, 9.802, 23.784], [4.945, 8.509, 23.411], [8.626, 9.404, 15.406], [8.444, 1.792, 22.021], [3.194, 0.675, 22.313], [1.438, 5.782, 15.686], [1.444, 7.041, 22.021], [6.788, 5.823, 16.812], [10.194, 5.926, 22.313], [4.946, 3.26, 23.411], [8.807, 2.736, 16.828], [1.832, 0.286, 17.814], [8.683, 9.343, 12.164], [5.105, 4.265, 13.068], [1.433, 5.799, 12.297], [2.865, 2.496, 16.369], [6.943, 10.241, 11.606], [3.878, 3.864, 15.213], [5.35, 9.915, 15.06], [1.838, 7.098, 14.115], [10.164, 5.746, 13.738], [8.411, 4.231, 11.314], [6.726, 2.8, 13.732], [1.796, 10.086, 11.933], [9.776, 7.999, 14.171], [6.396, 7.926, 16.975], [0.283, 1.81, 16.651], [0.903, 9.521, 14.626], [2.239, 4.565, 14.203], [10.397, 10.101, 16.574], [5.106, 5.78, 18.108]]}, "structure_after_r2SCAN": {"cell_angstrom": [10.5, 10.5, 29.0], "elements": "O O Si O O O O O O Si Si Si Si O O Si O Si O O O Si Si O O Si O O Si O O O O Si O Si Si O O Si O O O O O O O O Si O O O Si O O O O Si Si Si Si O Si Si O O O O O Si O O Hf O O Hf O Hf Hf O O O Hf Hf O O Hf O Hf O Hf O O O Hf O Hf O O O O O Hf O O O O O O O O O O O O O O O O Hf O O Hf Hf O O O Hf O O Hf Hf O O O Hf O O Hf Hf O Hf Hf Hf Dy O O O Dy O Zr Zr O O O O Dy Dy Dy O O O O Dy O", "tags": "110010010100100011101110111010101001111001101001011001010110000100111010212121212121211122222212111112212222111211112111111211222211222212212122111111111111111111111", "positions_angstrom": [[5.03, 2.044, 14.641], [4.34, 8.404, 9.805], [0.344, 5.976, 6.087], [9.718, 9.804, 5.276], [4.572, 2.264, 10.19], [4.152, 6.838, 7.774], [7.251, 0.693, 5.16], [0.115, 5.36, 10.485], [0.529, 8.757, 7.395], [9.559, 8.272, 11.055], [0.458, 9.596, 8.767], [3.5, 6.407, 6.347], [4.598, 4.863, 11.61], [6.832, 5.11, 6.637], [0.654, 3.058, 7.819], [5.507, 4.121, 6.506], [6.924, 10.33, 9.646], [9.386, 4.982, 14.661], [8.128, 5.503, 9.075], [6.113, 8.684, 7.78], [1.936, 2.424, 9.788], [5.654, 3.261, 9.498], [9.022, 5.489, 10.455], [4.323, 5.068, 5.89], [0.432, 7.956, 11.884], [3.104, 2.528, 10.856], [3.131, 4.16, 11.254], [5.189, 3.599, 8.014], [0.574, 2.091, 9.067], [5.562, 2.706, 5.634], [8.788, 6.359, 17.925], [8.28, 10.356, 7.363], [5.664, 0.734, 12.641], [6.818, 10.139, 8.047], [4.544, 0.043, 5.244], [4.818, 0.564, 14.034], [6.172, 8.529, 18.183], [5.996, 8.478, 11.814], [9.646, 8.96, 9.587], [5.759, 1.071, 5.797], [3.595, 9.379, 7.394], [4.148, 6.428, 11.654], [7.152, 2.669, 9.556], [9.48, 6.137, 7.017], [2.11, 2.709, 18.529], [8.721, 3.647, 7.368], [3.735, 7.748, 5.385], [1.584, 9.525, 9.934], [0.486, 8.895, 5.76], [9.771, 2.247, 10.019], [8.691, 3.579, 14.418], [1.92, 6.02, 6.565], [4.563, 8.34, 8.198], [7.947, 1.687, 11.86], [1.916, 9.595, 5.316], [5.609, 4.634, 10.383], [0.292, 7.362, 5.191], [4.53, 8.022, 11.37], [8.353, 2.684, 10.659], [8.717, 0.44, 5.892], [3.476, 9.358, 5.766], [0.119, 4.393, 5.609], [10.071, 3.192, 6.603], [1.958, 1.886, 17.126], [9.642, 1.796, 5.89], [0.574, 0.648, 8.391], [3.418, 8.704, 12.34], [2.735, 1.539, 12.015], [3.231, 8.089, 16.345], [8.234, 5.179, 7.504], [8.632, 6.932, 11.121], [5.866, 0.78, 7.393], [6.961, 5.909, 22.037], [3.444, 5.439, 16.161], [5.212, 7.022, 21.746], [7.218, 10.184, 15.971], [6.96, 4.536, 23.509], [5.241, 4.535, 19.398], [1.714, 3.245, 23.137], [10.37, 4.606, 15.922], [3.463, 4.536, 23.508], [10.488, 5.892, 19.885], [8.713, 8.495, 23.133], [5.242, 0.819, 19.244], [1.715, 9.75, 21.55], [8.362, 6.191, 15.034], [8.718, 4.875, 19.289], [10.537, 0.452, 19.951], [3.461, 5.909, 22.035], [3.462, 9.786, 23.509], [10.462, 0.662, 22.033], [10.462, 4.538, 23.51], [3.462, 2.095, 23.564], [6.962, 7.345, 23.562], [3.505, 6.824, 17.865], [1.714, 4.5, 21.553], [2.912, 8.704, 14.542], [8.64, 0.486, 17.478], [3.413, 5.378, 19.72], [3.282, 0.125, 14.07], [6.905, 5.467, 19.987], [8.71, 4.5, 21.554], [8.713, 3.245, 23.137], [10.101, 3.514, 18.852], [10.462, 2.097, 23.561], [3.461, 7.345, 23.56], [5.212, 1.774, 21.747], [10.462, 7.348, 23.561], [2.001, 7.968, 18.891], [4.782, 8.091, 18.821], [7.566, 1.46, 15.284], [8.711, 9.75, 21.549], [0.385, 7.439, 16.101], [10.283, 9.078, 18.354], [5.894, 10.159, 17.716], [3.412, 0.401, 19.92], [8.712, 7.025, 21.746], [5.18, 2.668, 18.803], [7.657, 4.113, 17.68], [8.718, 10.164, 19.337], [7.464, 8.622, 19.149], [7.089, 0.786, 19.952], [1.712, 9.884, 19.376], [6.962, 0.659, 22.037], [1.579, 5.638, 17.763], [6.03, 4.521, 15.38], [10.462, 9.788, 23.503], [1.713, 8.495, 23.133], [5.212, 9.747, 21.552], [1.714, 1.777, 21.746], [10.632, 7.122, 18.057], [1.421, 4.326, 19.35], [5.213, 4.498, 21.551], [6.963, 2.095, 23.563], [6.963, 9.786, 23.508], [5.213, 8.493, 23.136], [8.813, 9.323, 15.235], [8.712, 1.776, 21.746], [3.462, 0.66, 22.037], [1.59, 5.673, 15.451], [1.712, 7.025, 21.745], [6.999, 5.766, 16.582], [10.461, 5.91, 22.037], [5.213, 3.244, 23.135], [8.994, 2.676, 16.593], [2.062, 0.261, 17.541], [8.808, 9.294, 12.115], [5.126, 4.206, 12.959], [1.54, 5.778, 12.102], [3.005, 2.568, 16.146], [7.036, 10.194, 11.58], [4.067, 3.862, 14.975], [5.592, 9.864, 14.834], [1.982, 7.041, 13.957], [10.357, 5.654, 13.559], [8.415, 4.192, 11.297], [6.856, 2.798, 13.611], [1.806, 10.111, 11.971], [9.93, 7.903, 14.008], [6.616, 7.869, 16.763], [0.477, 1.77, 16.419], [1.035, 9.489, 14.335], [2.368, 4.488, 13.985], [10.592, 10.072, 16.325], [5.316, 5.72, 17.825]]}, "notes_on_the_results": {"known_limit": "Where our DFT code holds a lanthanide's 4f shell in the core, it uses pslibrary's PAW files with an added f projector. That projector was set by agreement with VASP, so a repeat in VASP isn't wholly independent. "}, "run_times": ["melt and quench of 2 cells with the learned potential PET-MAD, 64 runs (165 atoms): 3,005 to 5,240 s each on 4 vCPUs (AMD EPYC).", "r²SCAN relaxation in our DFT code, 128 runs (165 atoms): 149 to 958 s each on 16 vCPUs (AMD EPYC, Intel Xeon).", "HSE06 single point in our DFT code, 4 runs (165 atoms): 611 to 1,019 s each on 16 vCPUs (AMD EPYC, Intel Xeon)."]}